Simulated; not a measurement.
{"formula": "SrNiCuGa", "space_group": "R3m", "property": "orbital make-up of the electronic states", "method": {"name": "r²SCAN, with Löwdin's projections of the states", "program": "our DFT code", "known_error": "In our tests on 61 crystals, our DFT code and VASP agreed within 0.05 eV on a centre and 1 point on a share nine times in ten, but another choice of orbitals often changes a share by 10 to 60% of itself, and typically moves a centre by 0.1 eV, or by 0.3 for an early metal's d and 0.7 for a metal's p."}, "notes": ["Our DFT code projects the states on free atoms' orbitals, made orthogonal by Löwdin's method, and our own script averages over energy, so counts and shares are approximate.", "A shell's centre is the mean energy of the middle 80% of its filled states, over all its element's atoms, and its marks are the means around their 10% and 90% points. Its count includes its share of the bonds, so a formally empty shell has one too.", "Energies are from the Fermi level, and states are counted down to −12 eV, or −17 for Ga 4s and Ga 4p. A shell may have gaps between its marks, so its centre is a mean and needn't be a level. Weight in a distant band can pull a mark far out, and the centre too.", "Densities of states are of both spins, and are converged to about 5%, except beside narrow peaks and in dips. Those at the Fermi level are averaged over about 0.1 eV, so beside a steep edge they take in its tail.", "The rest of the states lies in shells that aren't named, such as most elements' outer s, or in no orbital, as between the atoms. Most metals' empty p shells aren't projected on, so their neighbours' counts and shares take in part of that weight.", "The empty d shell of Sr is projected on for the shares, and not for the counts.", "The d shell of Sr is wide enough to take in part of the neighbours' states, so its weight at the Fermi level can be too high."], "values": {"filled_shells": {"Ni 3d": {"electrons_per_atom": 9.0, "centre_eV": -1.63, "lower_mark_eV": -3.0, "upper_mark_eV": -0.9}, "Cu 3d": {"electrons_per_atom": 9.7, "centre_eV": -3.33, "lower_mark_eV": -4.0, "upper_mark_eV": -2.1}, "Ga 4s": {"electrons_per_atom": 1.4, "centre_eV": -6.87, "lower_mark_eV": -8.5, "upper_mark_eV": -2.6}, "Ga 4p": {"electrons_per_atom": 3.0, "centre_eV": -2.71, "lower_mark_eV": -5.0, "upper_mark_eV": -0.4}}, "states_at_the_fermi_level_per_eV_per_atom": 0.49, "mean_states_per_eV_per_atom_in_ranges_from_the_fermi_level": {"−1.5 to 0 eV": 1.02, "−0.3 to 0 eV": 0.52, "0 to 0.3 eV": 0.5, "0 to 1.5 eV": 0.5}, "shares_at_the_fermi_level_percent": {"Ga 4p": 31, "Ni 3d": 28, "Sr 4d": 17, "Cu 3d": 6, "Ga 4s": 2, "the rest": 16}, "states_at_the_fermi_level_per_eV_per_atom_of_its_element": {"Sr 4d": 0.34, "Ni 3d": 0.55, "Cu 3d": 0.11, "Ga 4s": 0.034, "Ga 4p": 0.62}}, "structure": {"cell": {"a": 4.188, "c": 15.805}, "sites": [["Sr", "3a", 0, 0, 0], ["Ni", "3a", 0, 0, 0.1865], ["Cu", "3a", 0, 0, 0.8129], ["Ga", "3a", 0, 0, 0.5076]], "relaxed_in": "r²SCAN", "starting_structure": "a calculated one from the Open Quantum Materials Database"}, "ground_state": {"method": "r²SCAN", "program": "our DFT code", "energy_above_hull_meV_per_atom": 4, "magnetic_order": "none"}, "notes_on_the_results": {"notes": ["Within 1.5 eV of the Fermi level the density of states, per eV and atom and averaged over about 0.1 eV, is highest (3.19) at −1.35 eV. It stays above half of that from −1.68 to −1.23 eV, which reaches beyond those 1.5 eV. Within 1.5 eV of the Fermi level it is lowest (0.39) at +0.85 eV."]}, "run_times": {"this_property": ["Our DFT code, r²SCAN single point with density of states, 2 runs (4 atoms, 10×10×10 k-mesh, 19×19×19 k-mesh for the density of states): 22 s each on 16 vCPUs (AMD EPYC).", "Of these, the runs added for the analysis of the shells (methods run: r²SCAN) used 5.9 vCPU-minutes.", "Of these, the runs added for the analysis of the Fermi level (methods run: r²SCAN) used 5.9 vCPU-minutes.", "A calculation may also rest on runs that weren't added for it."]}}